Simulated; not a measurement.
{"formula": "Li3Ce2MnSe6", "space_group": "C2/m", "property": "magnetic ground state among collinear orders", "method": {"name": "r²SCAN", "program": "dft", "known_error": "On compounds of Ce, Yb and the actinides in our tests, it told rightly whether a magnet has a net moment or is an antiferromagnet in 29 of 41, and gave moments to 30 of 43 that have no magnetic order. Its competing phases and elements may have used any of our builds. Put on one zero, their energies agreed within 0.13 meV per atom in nine of ten, but about one magnetic run in fifty ended in another state."}, "notes": ["The moments are spins alone, and a site's is that within a sphere whose radius is about 0.4 of its atom's shortest bond.", "The polarisation is averaged over about 0.1 eV.", "r²SCAN leaves the 4f electron of trivalent Ce at the Fermi level, which can make an insulator a metal. A partly filled 4f shell has several states in r²SCAN, and a calculation can end in one that is up to 0.1 eV per atom above the lowest.", "Without a U, r²SCAN can turn an insulating sulfide or selenide with moments into a metal, as r²SCAN did GaV₄S₈ in our tests, though most such metals had no gap in HSE06 either.", "r²SCAN can give a metal moments that are too large, or that the real one lacks, and can choose the wrong order.", "The moment on Ce is the spin alone, without the orbital moment, which opposes the spin and is usually larger."], "caution": "Some of these results are doubtful; see the notes after them.", "structure": {"cell": {"a": 7.044, "b": 12.201, "c": 6.877, "beta": 109.85}, "sites": [["Li", "2a", 0, 0, 0], ["Li", "4g", 0, 0.3375, 0], ["Ce", "4h", 0, 0.1672, 0.5], ["Mn", "2d", 0, 0.5, 0.5], ["Se", "4i", 0.2622, 0, 0.7495], ["Se", "8j", 0.2441, 0.3397, 0.7518]], "relaxed_in": "r²SCAN", "starting_structure": "a calculated one from the Alexandria database"}, "values": {"magnetic_order": "ferromagnetic", "kind_of_order_is_decided_in_this_method": false, "net_moment_μB_per_formula_unit": 6.0, "magnetisation_T": 0.25, "site_moments_μB": {"Ce": 0.63, "Mn": 4.46}, "spin_polarisation_at_fermi_level_percent": 100, "whole_band_gap_of_the_insulating_spin_eV": 1.94, "list_of_orders_from_another_structure_or_filling": [{"order": "spins opposed in none of the Mn–Mn pairs at 6.87 Å, 2/3 at 7.05 Å and half of the Ce–Ce pairs at 4.06 Å", "energy_meV_per_magnetic_atom": -32}, {"order": "spins opposed in all of the Mn–Mn pairs at 6.87 Å, 2/3 at 7.05 Å and all of the Ce–Ce pairs at 4.06 Å", "energy_meV_per_magnetic_atom": -32}, {"order": "spins opposed in all of the Mn–Mn pairs at 6.87 Å, 2/3 at 7.05 Å and half of the Ce–Ce pairs at 4.06 Å", "energy_meV_per_magnetic_atom": -31}, {"order": "parallel spins", "energy_meV_per_magnetic_atom": 0}, {"order": "Ce opposed to Mn", "energy_meV_per_magnetic_atom": 13.9}]}, "ground_state": {"method": "r²SCAN", "program": "dft", "energy_above_hull_meV_per_atom": 25}, "notes_on_the_results": {"notes": ["By their coarse meshes of k-points, the list's energies can be several meV off.", "The magnetic order is undecided, since an order that lay near or below parallel spins in rougher runs has no final run on this structure. The values are for the lowest that has one.", "This is the lowest state found from 13 collinear starts. The list's distances and energies, per Ce or Mn atom, are from rougher runs with fewer k-points, on the structure to which parallel spins first relaxed. With the two compared states relaxed and with the full k-points, the best other state lies 6.3 meV per Ce or Mn atom higher. The list leaves out further states, from −31 up.", "Parallel spins gain 39 meV per Ce or Mn atom by a distortion that changes the crystal's symmetry, to which an opposed order led. Much of that gain may come from another filling of the f orbitals, and not from the atoms' moves.", "Another order, which lay 1.0 meV per Ce or Mn atom above parallel spins in the rougher runs, has no final run on this state's structure. So their lead may be smaller.", "The list is from before parallel spins gained 39 meV per Ce or Mn atom, so its differences hold much of that gain, and aren't couplings of the spins.", "The ground state's Fermi level lies less than 0.1 eV below a gap of about 0.6 eV, with 1 hole between them for every 12 atoms. It is a half-metal, with its gap in the minority spin."]}}